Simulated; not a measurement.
{"formula": "Ba3SrIr2O9", "space_group": "C2/c", "property": "relaxed structure and formation energy", "method": {"name": "r²SCAN", "program": "Our DFT code, and our DFT code for spin–orbit coupling, in r²SCAN's locally collinear form", "known_error": "On oxides and halides in our tests, it missed measured formation enthalpies by 0.07 eV per atom and volumes by 1% on average. Its competing phases and elements may have used any of our builds. Put on one zero, their energies agreed within 0.13 meV per atom in nine of ten, but about one magnetic run in fifty ended in another state."}, "notes": ["A learned potential took the relaxation's first steps, and DFT finished it. No distortion of lower symmetry was looked for, except any that an order of spins or orbitals brings, so the crystal may be unstable against one.", "The values with spin–orbit coupling rest on a further run, with no atom moved and the spins started along c. All the others leave it out. In our tests on six compounds, our DFT code and VASP differed by 0.01 eV per atom on average in the coupling's effect on the formation energy.", "The hull is built from a list of measured and predicted phases of these elements, in the same method. Most of those were relaxed by a learned potential and then loosely by DFT, which in a few left the potential's cell as it was.", "In our tests the cohesive energies of 22 transition metals missed by 0.4 eV per atom on average, and a compound carries its elements' errors in proportion.", "A label such as Ba1 counts that element's sites, in the structure's order.", "The formation energy is relative to bcc Ba, fcc Sr (ferromagnetic in r²SCAN, unlike the real metal; the moments lower that metal by about 8 meV per Sr atom), fcc Ir and O₂ molecules.", "Our list of phases has no other structure of this formula, so none was compared.", "Its gap is called direct or indirect in the zone of the magnetic cell, which is twice as large as the crystal's primitive cell and folds its bands.", "Its two gaps alone don't show whether spin–orbit coupling has inverted the bands.", "The magnetic orders were compared without spin–orbit coupling, which is strong on Ir, and can change which is lowest.", "r²SCAN can choose the wrong magnetic order, or give one to a crystal that really has none."], "caution": "Some of these results are doubtful; see the notes after them.", "structure": {"cell": {"a": 6.029, "b": 10.322, "c": 14.891, "beta": 92.95}, "sites": [["Ba", "4e", 0, 0.0098, 0.25], ["Ba", "8f", 0.0076, 0.3331, 0.5899], ["Sr", "4a", 0, 0, 0], ["Ir", "8f", 0.0229, 0.336, 0.1663], ["O", "4e", 0, 0.4912, 0.25], ["O", "8f", 0.0444, 0.1817, 0.095], ["O", "8f", 0.1784, 0.4083, 0.4239], ["O", "8f", 0.2311, 0.0904, 0.8933], ["O", "8f", 0.2287, 0.2613, 0.2649]], "relaxed_in": "r²SCAN", "before_relaxation": {"source": "a calculated one from the Materials Project", "space_group": "C2/c", "cell": {"a": 6.109, "b": 10.46, "c": 15.069, "beta": 93.11}, "sites": [["Ba", "4e", 0, 0.0115, 0.25], ["Ba", "8f", 0.0071, 0.3339, 0.5914], ["Sr", "4a", 0, 0, 0], ["Ir", "8f", 0.0253, 0.3355, 0.166], ["O", "4e", 0, 0.4906, 0.25], ["O", "8f", 0.0499, 0.1798, 0.0959], ["O", "8f", 0.1733, 0.4078, 0.4261], ["O", "8f", 0.225, 0.0923, 0.8919], ["O", "8f", 0.2276, 0.2613, 0.2667]]}}, "values": {"formation_energy_eV_per_atom": -2.136, "energy_above_hull_meV_per_atom": 13, "cohesive_energy_eV_per_atom": 5.32, "band_gap_eV": 0.05, "gap_is_direct": false, "least_direct_gap_eV": 0.14, "density_g_per_cm3": 7.38, "volume_Å3_per_atom": 15.42, "magnetic_order": "antiferromagnetic", "kind_of_order_is_decided_in_this_method": true, "net_moment_μB_per_formula_unit": 0.0, "formation_energy_with_spin_orbit_eV_per_atom": -2.149, "band_gap_with_spin_orbit_eV": 0.2, "dimensions_of_bonding": 3, "is_polar": false, "nearest_neighbours_Å": {"Ir–O": 1.91, "Sr–O": 2.36, "Ba–O": 2.69}, "neighbours": {"Ba1": "10 O at 2.69 to 3.06 Å [2 more O at 3.48 Å]", "Ba2": "12 O at 2.79 to 3.39 Å [distorted BaO₁₂ cuboctahedron]", "Sr": "6 O (4 at 2.36 and 2 at 2.39 Å) [SrO₆ octahedron]", "Ir": "6 O at 1.91 to 2.04 Å and 1 Ir at 2.52 Å [IrO₆ octahedron, angles 85 to 94°]", "O1 and O5": "2 Ir at 2.03 to 2.04 Å (76 to 77° apart) and 4 Ba at 2.79 to 3.32 Å", "O2 and O4": "1 Ir at 1.92 Å, 1 Sr at 2.36 Å and 4 Ba at 2.69 to 3.39 Å", "O3": "1 Ir at 1.91 Å, 1 Sr at 2.39 Å and 3 Ba (1 at 2.83, 1 at 2.90 and 1 at 3.14 Å)"}, "shortest_distances_of_other_pairs_Å": {"Ba–Ir": 3.56, "Ba–Sr": 3.69}, "lowest_mixture_of_other_formulas": [{"formula": "Ba2SrIrO6", "space_group": "C2/m", "share_of_atoms": 0.667, "formation_energy_eV_per_atom": -2.312, "structure_is_from": "our own calculations"}, {"formula": "BaIrO3", "space_group": "Pnma", "share_of_atoms": 0.333, "formation_energy_eV_per_atom": -1.826, "structure_is_from": "our own calculations"}], "energy_above_that_mixture_meV_per_atom": 13}, "notes_on_the_results": {"notes": ["Through its 10 O, Ba1 shares faces with 6 Ba and 4 Ir, edges with 2 Sr and 2 Ir, and corners with 10 Ba. Through its 12 O, Ba2 shares faces with 7 Ba, 3 Sr and 4 Ir, and corners with 8 Ba and 3 Ir. Through its 6 O, Sr shares faces with 6 Ba, edges with 2 Ba, and corners with 6 Ir. Through its 6 O, Ir shares faces with 6 Ba and 1 Ir, an edge with 1 Ba, and corners with 3 Ba and 3 Sr.", "The BaIrO₃ in the mixture lies 11 meV per atom below a measured form, which is in space group C2/m (COD 4124001).", "The relaxed crystal is itself among the listed phases, one from the Materials Project, and the Materials Project or the COD lists a sample in its space group.", "Without a U, the gap in r²SCAN of a compound with moments on an open d shell can be several times too narrow.", "By the formula's charges, its Ir has four 5d electrons, and in an octahedron spin–orbit coupling usually leaves such an ion with no moment (J = 0). So the real crystal may well have no moments on Ir, and no order of them. In our tests K₂OsBr₆ and Ba₂YIrO₆ kept their moments even with the coupling, though both are really non-magnetic (Warzanowski et al., doi:10.1103/PhysRevB.108.125120, 2023; and Hammerath et al., arXiv:1707.06027, 2017).", "Spin–orbit coupling takes its largest spin moment from 0.35 to 0.20 μB.", "The two runs' gaps are 0.20 eV with the coupling and 0.05 eV without it. With the coupling, single spins ended up to 86° from their starting order and axis, so its changes include that.", "With spin–orbit coupling, Ir's spin density can point many ways within each atom, and r²SCAN has no unique form for that. The run with it takes the locally collinear form, which follows the spin's direction at each point. The gap and Ir's spin can depend strongly on that choice, and on the code. The projected form, which is our DFT code's default and takes only the spin along one axis, tends to give narrower gaps, and the multicollinear form wider ones. None is known to be the most accurate. We haven't tested this form's energies or densities of states against another code."]}, "run_times": {"relaxation_and_ground_state": ["The learned potential PET-MAD, first guess at the structure, which DFT may not use (30 atoms): 23 s on 4 vCPUs (Intel Xeon).", "Our DFT code, r²SCAN single point, 15 runs: from 10 s (30 atoms, 24 k-points, spin-polarised) to 2.3 min (30 atoms, 192 k-points, spin-polarised) on 16 vCPUs, summing to 12 min.", "Our DFT code, r²SCAN relaxation, 4 runs (spin-polarised): from 51 s (30 atoms, 96 k-points, 7 steps) to 15 min (30 atoms, 96 k-points, 28 steps) on 16 vCPUs (AMD EPYC), summing to 19 min.", "Our DFT code, r²SCAN single point with band energies, 2 runs (60 atoms, 96 k-points, spin-polarised): 2.3 min (bands at 44 k-points) and 3.8 min (bands at 113 k-points) on 16 vCPUs (AMD EPYC).", "Our DFT code, r²SCAN single point with band energies (60 atoms, 36 k-points, bands at 13 k-points, spin-polarised): 2.2 min on 16 vCPUs (Intel Xeon).", "Our DFT code, r²SCAN+SOC single point with band energies (60 atoms, 36 k-points, bands at 13 k-points, with a search for the band edges over many further k-points): 42 min on 16 vCPUs (Intel Xeon).", "Together these used 22 vCPU-hours."]}}